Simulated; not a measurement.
{"formula": "HoMnTeO6", "space_group": "C2/c", "property": "band gap", "method": {"name": "HSE06, without phonons or spin–orbit coupling, but for the values that name the coupling", "program": "our DFT code", "known_error": "In our tests on 44 magnetic insulators of 3d metals, HSE06 missed the measured gap, mostly an edge of absorption, by 0.7 eV on average, and was usually too wide."}, "notes": ["Whether the gap is direct is judged in the zone of the magnetic cell, which is twice as large as the crystal's primitive cell and folds its bands.", "Real 4f levels can lie within the gap, and absorb light below it.", "Excitations within a partly filled d shell can absorb light far below this gap.", "That is with the moments along c, and is only an estimate, since a magnet's band edges may be other states in the two methods.", "The remaining notes are on the crystal's structure and ground state.", "Ho is calculated as trivalent, with its 4f electrons held in the core, so their moment and levels are left out. Its PAW file is pslibrary's, regenerated with an added f projector that was set by agreement with VASP.", "VASP's runs for spin–orbit coupling didn't start from the ground state's filling of the orbitals, and with a U they may have ended in others.", "The ground state's values with spin–orbit coupling are our DFT code's without it, plus the changes that VASP finds in r²SCAN+U, since our DFT code can't add it with our PAW files that hold 4f electrons in the core.", "r²SCAN+U can choose the wrong magnetic order, or give one to a crystal that really has none.", "With a U, an order of the d orbitals can distort a crystal far more than it really does."], "structure": {"cell": {"a": 5.273, "b": 8.725, "c": 9.642, "beta": 91.5}, "sites": [["Ho", "4a", 0, 0, 0], ["Mn", "4e", 0, 0.3291, 0.25], ["Te", "4e", 0, 0.6664, 0.25], ["O", "8f", 0.1375, 0.4977, 0.36], ["O", "8f", 0.1562, 0.1877, 0.8685], ["O", "8f", 0.1885, 0.1729, 0.3549]], "relaxed_in": "r²SCAN+U (U = 1.7 eV on Mn)", "starting_structure": "a calculated one from the Open Quantum Materials Database"}, "values": {"band_gap_eV": 3.18, "gap_type": "indirect, but nearly direct", "least_direct_gap_eV": 3.2, "band_gap_with_spin_orbit_eV": 3.18, "sizes_of_the_largest_moments_within_atomic_spheres_μB": {"Mn": 3.35}}, "ground_state": {"method": "r²SCAN+U", "program": "our DFT code", "energy_above_hull_meV_per_atom": 2, "band_gap_eV": 1.61, "band_gap_with_spin_orbit_eV": 1.6, "magnetic_order_without_4f_moments": "antiferromagnetic"}, "notes_on_the_results": {"notes": ["Spin–orbit coupling doesn't change the gap in VASP's r²SCAN+U on this structure, and so is taken not to change HSE06's.", "The remaining notes are on the crystal's structure and ground state.", "The crystal's relaxation began in space group P-31c with 18 atoms in the primitive cell, and didn't keep that symmetry."]}, "run_times": {"this_property": ["Our DFT code, HSE06 single point with band energies (36 atoms, 16 k-points, bands at 6 k-points, spin-polarised): 17 min on 16 vCPUs (Intel Xeon)."]}}